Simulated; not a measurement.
{"formula": "CuCoO2", "space_group": "R-3m", "property": "Bader charges", "method": {"name": "r²SCAN+U (U = 2.3 eV on Co), with Bader's analysis of the density", "program": "our DFT code", "known_error": "In our tests on over 100 crystals, our DFT code's and VASP's mean charges of an element differed by 0.01 e in the median, and by about 0.3 e at most, in perchlorates, where our DFT code's match a calculation with all the electrons."}, "notes": ["A Bader charge is not an oxidation state: in a salt it's usually smaller, and in an alloy it also counts how the atoms share the space.", "Our own script averages the atoms' charges, and gives any maximum of the density on a bond between two like atoms of a non-metal or metalloid to those atoms.", "The remaining notes are on the crystal's structure and ground state.", "r²SCAN+U puts Cu's and Ag's filled d levels too high, so such a compound's gap is typically 0.8 to 1.5 eV too narrow, and can close."], "structure": {"cell": {"a": 2.837, "c": 16.887}, "sites": [["Cu", "3a", 0, 0, 0], ["Co", "3b", 0, 0, 0.5], ["O", "6c", 0, 0, 0.1088]], "relaxed_in": "r²SCAN+U (U = 2.3 eV on Co)", "starting_structure": "a guess, made by putting other elements into another crystal's structure, and relaxing or resizing it with learned potentials"}, "values": {"mean_charges_e": {"Cu": 0.61, "Co": 1.5, "O": -1.05}, "mean_basin_volumes_Å3": {"Cu": 13.0, "Co": 7.1, "O": 9.6}}, "ground_state": {"method": "r²SCAN+U", "program": "our DFT code", "energy_above_hull_meV_per_atom": 0, "magnetic_order": "none"}, "notes_on_the_results": {"notes": ["The remaining notes are on the crystal's structure and ground state.", "The crystal's relaxation began in space group C2/m with 4 atoms in the primitive cell, and ended within 0.03 Å of the higher symmetry of space group R-3m."]}, "run_times": {"this_property": ["Our DFT code, r²SCAN+U single point with Bader charges (4 atoms, 1,323 k-points): 11 s on 4 vCPUs (AMD EPYC)."]}}